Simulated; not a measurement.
{"formula": "LiBa2AgH6", "space_group": "Fm-3m", "property": "spin–orbit splittings at the band edges", "method": {"name": "r²SCAN with spin–orbit coupling", "program": "dft", "known_error": "In our tests on 11 semiconductors with no atom heavier than tellurium, r²SCAN's split-off energies were typically 5% under the measured ones (in Carrier and Wei, arXiv:cond-mat/0403409), while its gaps are usually too narrow, and its spin splittings have had only one test against measurement (Sakano et al., arXiv:1205.3005)."}, "notes": ["The bands, and so the gap, were made self-consistent with spin–orbit coupling, with no atom moved.", "The crystal has an inversion, which with time reversal keeps every level twofold, so no band's spins are split.", "The remaining notes are on the crystal's structure and ground state.", "The gap in r²SCAN is typically 20 to 30% too narrow, by our tests."], "structure": {"cell": {"a": 8.138}, "sites": [["Li", "4a", 0, 0, 0], ["Ba", "8c", 0.25, 0.25, 0.25], ["Ag", "4b", 0.5, 0.5, 0.5], ["H", "24e", 0.2477, 0, 0]], "relaxed_in": "r²SCAN", "starting_structure": "a calculated one from the Alexandria database"}, "values": {"r²SCAN_gap_without_the_coupling_eV": 1.58, "r²SCAN_gap_with_the_coupling_eV": 1.58, "valence_top_at": "X", "conduction_bottom_at": "X", "valence_spin_splitting_meV": 0, "valence_spin_splitting_coefficient_α_eV_Å": 0, "conduction_spin_splitting_meV": 0, "conduction_spin_splitting_coefficient_α_eV_Å": 0}, "ground_state": {"method": "r²SCAN", "program": "dft", "energy_above_hull_meV_per_atom": 36, "magnetic_order": "none"}, "notes_on_the_results": {"notes": ["Without the coupling, neither edge is a threefold level that lies clear of the other bands, so no split-off energy is given."]}, "run_times": {"this_property": ["r²SCAN+SOC single point with band energies (10 atoms, 4×4×4 k-mesh, with a search for the band edges over many further k-points): 6 s on 16 vCPUs (Intel Xeon)."]}}